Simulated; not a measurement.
{"formula": "ZrSeS", "space_group": "P3m1", "property": "the gap in a hybrid made for molecules, with unscreened exchange at long range", "method": {"name": "a long-range corrected hybrid, starting from the crystal as relaxed in r²SCAN+rVV10", "program": "dft", "settings": {"hybrid": "LC-wPBE"}, "run_in": "LC-ωPBE", "as_run": ["The DFT code calculated the crystal as relaxed in r²SCAN+rVV10, with no atom moved, in LC-ωPBE, which has no exact exchange at short range and 100% at long range, on PBE."], "in_general": "CAM-B3LYP (Yanai et al., 2004) and LC-ωPBE (Vydrov and Scuseria, 2006) lack a crystal's screening. Spin–orbit coupling and zero-point motion are left out. Allowing for those, in our tests CAM-B3LYP's gaps were 1 to 3 eV too wide in semiconductors and main-group oxides, and LC-ωPBE's 4 to 5, reaching 5 and 7 with partly filled d shells. CAM-B3LYP was within about 1 eV in alkali halides and alkaline-earth fluorides. The DFT code gives the levels and the moments. Our own scripts find the band edges, taking levels between the k-mesh's points from a like hybrid of shorter range.", "caveats": ["Real crystals have S and Se mixed at random. This is an ordered model, with S on one side of each layer and Se on the other."]}, "notes": ["The DFT code calculated the crystal as relaxed in r²SCAN+rVV10, with no atom moved, in LC-ωPBE, which has no exact exchange at short range and 100% at long range, on PBE."], "structure": {"cell": {"a": 3.731, "c": 6.029}, "sites": [["Zr", "1a", 0, 0, 0], ["Se", "1b", "1/3", "2/3", 0.2686], ["S", "1c", "2/3", "1/3", 0.7697]], "relaxed_in": "r²SCAN+rVV10", "starting_structure": "a calculated one from the Materials Project"}, "values": {"band_gap_by_LC-ωPBE_in_eV": 5.71}, "notes_on_the_results": {"notes": ["Band gap (LC-ωPBE): 5.71 eV, indirect, from Γ to L. The least direct gap is 6.57 eV, at Γ. r²SCAN+rVV10's own gap is 0.91 eV, and its least direct gap is 1.56 eV."]}, "run_times": {"this_calculation": ["LC-ωPBE single point (3 atoms, 243 k-points): 30 s on 16 vCPUs (AMD EPYC).", "The DFT code, double-range-separated hybrid single point with band energies (3 atoms, 243 k-points, bands at 3 k-points): 49 s on 16 vCPUs (AMD EPYC).", "Together these used 21 vCPU-minutes."]}}